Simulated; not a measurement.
{"material": "amorphous Ge₄₁Sb₇Se₂₈S₂₄", "family": "infrared chalcogenide glasses", "design": {"base": "Ge", "second": "S", "second_percent": 24, "third": "Sb", "third_percent": 7, "fourth": "Se", "fourth_percent": 28}, "nominal_atomic_percent": {"Ge": 41.0, "S": 24.0, "Sb": 7.0, "Se": 28.0}, "method": "One cell of this glass, which learned potentials quenched from the melt and DFT then relaxed. One cell's values scatter about the glass's. The melts were cooled under a load, which was chosen to bring six trial glasses near their measured densities. So fast a quench leaves more disorder than a real glass has, and the composition may really crystallise or unmix. VASP then calculated the cells in r²SCAN+rVV10 at one k-point, without spin. A cell counts as relaxed if no force is over 0.15 eV/Å. A learned potential proposes how the ions follow a strain or a field, and directions in which it slides are pinned. That can leave one cell's modulus a fifth too high. The moduli are Voigt's averages, an upper bound. Neighbours are counted within 0.4 Å of the sum of their covalent radii but not across four-membered rings, and their means are over the atoms. The mean bond length averages each kind of bond's median. The formation energy is from the elements' crystals and molecules, whose runs had their own cutoff and k-meshes, with no correction. The electrons' responses are plain r²SCAN's. The spectrum is of independent electrons on a finer mesh, with the empty bands raised by HSE06's shift. Tauc's line is fitted where α is 100,000 to 400,000 per cm. The index is at 1550 nm, from that spectrum alone. The index leaves out the defects' absorption, below the Tauc gap or under 0.25 eV in r²SCAN. A nearly gapless cell's index can be a fifth from the others'.", "check_against_measurements": {"summary": "Against measurements on chalcogenide films and glasses, this method's mean error, and its root-mean-square error in a change, were: density 3% low and 4% (32 cases, and 1 with no value); Young's modulus 14% low and 20% (32 cases); index 7% high and 11% (18 cases); dielectric constant κ 4% high and 24% (8 cases, and 2 with no value); Tauc gap 22% low and 29% (27 cases). Over amorphous materials of all sorts, they were 1% high and 2% for 50 bond lengths, and 1% high and 13% for 53 coordination numbers. Between like materials the Tauc gap did no better than predicting no change. There were too few cases to judge dielectric constant κ. No formation energy or thermal conductivity was compared.", "properties": {"density": {"bar": "met", "least_change_taken_as_resolved": "10%"}, "Young's modulus": {"bar": "missed, with an error in a change of 20%, against a bar of 13% and 44% for predicting no change", "least_change_taken_as_resolved": "22%"}, "refractive index": {"bar": "missed, with an error in a change of 11%, against a bar of 3.5% and 22% for predicting no change", "least_change_taken_as_resolved": "13%"}, "mean bond length": {"bar": "missed, with an error in a change of 2.7% among films, against a bar of 2% and 22% for predicting no change", "least_change_taken_as_resolved": "4%"}, "mean coordination number": {"bar": "missed, with an error in a change of 13% (15% among films), against a bar of 10% and 69% for predicting no change", "least_change_taken_as_resolved": "17%"}}, "failed": {"Tauc gap, between like materials": "an error in a change of 29%, against a bar of 9% and 24% for predicting no change"}}, "atoms_in_the_cell": {"Ge": 41, "S": 24, "Sb": 8, "Se": 28}, "density_g_per_cm3": 4.358, "youngs_modulus_gpa": 30.405, "mean_coordination": 2.95, "mean_bond_length_angstrom": 2.475, "formation_energy_ev_per_atom": -0.154, "static_dielectric_constant": 19.977, "refractive_index": 3.292, "tauc_gap_ev": 1.017, "bulk_modulus_gpa": 23.205, "shear_modulus_gpa": 11.862, "electronic_dielectric_constant": 9.975, "hse06_gap_between_levels_at_gamma_ev": 1.098, "failures": [], "structure_from_the_learned_potential": {"cubic_cell_side_angstrom": 13.799, "positions_angstrom": {"Ge": [[8.299, 13.338, 0.037], [5.186, 8.103, 7.759], [7.49, 1.953, 9.128], [12.244, 4.624, 2.344], [9.005, 9.806, 3.242], [7.629, 6.124, 12.129], [0.742, 8.211, 11.009], [2.392, 9.991, 10.473], [0.079, 2.697, 3.119], [1.412, 6.608, 4.531], [3.315, 10.438, 3.006], [8.935, 12.395, 3.091], [3.501, 0.397, 2.986], [11.533, 10.621, 6.891], [3.433, 7.011, 1.223], [10.813, 7.97, 10.31], [2.096, 13.486, 9.659], [4.841, 0.1, 12.534], [4.896, 10.615, 10.752], [10.75, 2.403, 12.677], [13.527, 8.313, 13.205], [1.502, 11.316, 12.498], [2.197, 2.416, 9.133], [1.784, 2.975, 4.947], [5.043, 3.571, 11.449], [1.672, 11.64, 6.499], [11.398, 0.785, 1.765], [12.67, 0.375, 10.1], [10.326, 6.45, 8.366], [8.493, 9.843, 12.118], [11.168, 7.787, 12.815], [3.843, 6.592, 10.499], [9.77, 6.76, 4.901], [13.409, 6.987, 7.56], [6.378, 9.13, 4.691], [4.441, 12.165, 6.988], [12.319, 12.926, 7.872], [10.832, 5.616, 0.147], [9.392, 2.958, 4.8], [12.792, 3.127, 7.573], [6.469, 13.764, 6.9]], "S": [[6.859, 8.396, 12.528], [1.757, 1.702, 1.785], [12.215, 5.189, 8.736], [10.684, 0.8, 11.092], [7.713, 11.965, 12.081], [3.196, 1.232, 5.152], [5.327, 7.435, 5.633], [8.857, 3.71, 9.075], [2.509, 8.282, 3.099], [4.322, 12.943, 10.384], [11.284, 4.455, 12.022], [10.067, 9.542, 13.669], [4.342, 4.427, 9.55], [13.645, 6.466, 2.712], [12.517, 1.828, 0.169], [13.759, 9.828, 6.347], [13.623, 2.475, 9.799], [6.708, 2.025, 11.269], [7.014, 12.624, 1.718], [1.27, 11.395, 9.024], [11.228, 7.678, 6.679], [5.688, 1.962, 7.798], [5.502, 5.152, 12.91], [12.893, 8.592, 9.426]], "Sb": [[8.267, 2.404, 0.016], [5.752, 2.933, 4.738], [13.32, 9.96, 3.852], [4.9, 10.515, 0.722], [0.888, 6.094, 0.385], [7.957, 5.425, 7.552], [3.29, 3.63, 1.218], [8.615, 13.374, 8.583]], "Se": [[1.433, 5.952, 11.011], [6.853, 7.188, 9.172], [12.716, 0.69, 3.712], [8.411, 9.723, 5.669], [13.64, 10.539, 0.242], [1.405, 3.989, 7.108], [5.27, 2.173, 2.142], [0.417, 0.005, 6.706], [3.331, 8.803, 13.353], [7.672, 4.5, 3.967], [11.316, 4.708, 4.682], [3.12, 12.535, 0.095], [10.503, 0.588, 7.141], [10.68, 8.087, 3.033], [6.865, 8.607, 2.471], [11.507, 11.62, 4.581], [1.487, 11.874, 3.528], [7.102, 0.711, 4.712], [0.656, 13.586, 11.778], [5.744, 10.441, 8.284], [5.011, 11.16, 4.674], [9.553, 2.138, 2.347], [9.538, 9.93, 9.962], [3.301, 2.182, 12.329], [8.498, 5.429, 0.599], [3.081, 4.77, 3.867], [10.527, 12.496, 0.987], [3.008, 7.531, 8.271]]}}, "structure_relaxed_by_dft": {"cubic_cell_side_angstrom": 13.823, "positions_angstrom": {"Ge": [[8.417, 13.405, 13.795], [5.091, 8.27, 7.635], [7.446, 1.925, 9.03], [12.144, 4.505, 2.431], [9.123, 9.828, 3.267], [7.602, 6.124, 12.093], [0.804, 8.238, 11.119], [2.495, 10.03, 10.792], [0.196, 2.715, 3.044], [1.271, 6.571, 4.576], [3.057, 10.476, 2.683], [8.977, 12.402, 3.038], [3.635, 0.406, 3.122], [11.578, 10.574, 7.006], [3.299, 7.038, 1.457], [10.882, 7.965, 10.403], [2.158, 13.412, 10.01], [4.888, 0.17, 12.749], [5.028, 10.632, 11.043], [10.767, 2.533, 12.658], [13.546, 8.306, 13.308], [1.518, 11.358, 12.76], [1.898, 1.602, 8.367], [1.728, 3.035, 4.951], [5.063, 3.611, 11.383], [1.786, 11.604, 6.43], [11.418, 0.859, 1.772], [12.718, 0.396, 10.2], [10.274, 6.422, 8.496], [8.554, 9.915, 12.099], [11.155, 7.828, 12.938], [3.877, 6.574, 10.415], [9.833, 6.828, 5.03], [13.395, 6.91, 7.664], [6.429, 9.176, 4.58], [4.483, 12.102, 6.466], [12.372, 12.89, 8.03], [10.862, 5.651, 0.264], [9.504, 2.934, 4.866], [12.677, 3.188, 7.44], [6.431, 13.734, 6.816]], "S": [[6.88, 8.465, 12.486], [1.879, 1.609, 1.818], [12.152, 5.117, 8.819], [10.695, 0.943, 11.061], [7.857, 12.054, 11.971], [3.23, 1.334, 5.232], [5.341, 7.494, 5.546], [8.787, 3.674, 8.677], [2.34, 8.275, 3.293], [4.365, 12.982, 10.647], [11.276, 4.594, 12.04], [10.036, 9.628, 13.732], [4.307, 4.371, 9.487], [13.569, 6.371, 2.711], [12.496, 1.941, 0.155], [13.738, 9.688, 6.362], [13.795, 2.329, 9.614], [6.806, 2.141, 11.216], [7.128, 12.55, 1.578], [1.471, 11.394, 9.241], [11.204, 7.7, 6.839], [5.558, 1.793, 7.835], [5.494, 5.222, 12.851], [12.951, 8.594, 9.511]], "Sb": [[8.312, 2.545, 0.014], [5.732, 2.994, 4.8], [13.28, 10.061, 3.944], [5.089, 10.454, 0.02], [0.857, 6.046, 0.431], [7.834, 5.637, 7.435], [3.316, 3.634, 1.263], [8.578, 13.35, 8.535]], "Se": [[1.444, 5.972, 11.078], [6.771, 7.381, 9.111], [12.731, 0.78, 3.719], [8.377, 9.935, 5.65], [13.712, 10.479, 0.472], [1.15, 4.177, 6.974], [5.365, 2.258, 2.203], [0.488, 0.048, 6.814], [3.303, 8.62, 13.396], [7.769, 4.526, 4.172], [11.324, 4.775, 4.897], [3.223, 12.516, 0.304], [10.539, 0.515, 7.174], [10.879, 8.15, 3.204], [7.199, 8.448, 2.513], [11.48, 11.72, 4.778], [1.45, 11.987, 3.862], [7.113, 0.781, 4.687], [0.634, 13.637, 11.998], [5.676, 10.556, 7.913], [5.091, 11.169, 4.201], [9.437, 2.05, 2.352], [9.604, 9.916, 9.969], [3.389, 2.253, 12.482], [8.461, 5.413, 0.561], [3.048, 4.793, 3.873], [10.659, 12.55, 1.008], [2.961, 7.561, 8.229]]}}, "run_times": ["melt and quench on a learned NEP in LAMMPS, and an anneal on PET-MAD-S 1.6, 6 runs (99 to 101 atoms): 800 to 1,356 s each on 4 vCPUs (AMD EPYC, Intel Xeon).", "r²SCAN+rVV10 relaxation in VASP, 6 runs (99 to 101 atoms): 554 to 1,254 s each on 16 vCPUs (AMD EPYC, Intel Xeon).", "r²SCAN response to a field in VASP, 4 runs (99 to 101 atoms): 1,728 to 3,029 s each on 16 vCPUs (AMD EPYC, Intel Xeon).", "r²SCAN+rVV10 force constants in VASP, 4 runs (99 to 101 atoms): 380 to 750 s each on 16 vCPUs (AMD EPYC, Intel Xeon).", "r²SCAN+rVV10 elastic constants in VASP, 6 runs (99 to 101 atoms): 698 to 1,642 s each on 16 vCPUs (AMD EPYC, Intel Xeon).", "HSE06 levels in VASP, 4 runs (99 to 101 atoms): 178 to 205 s each on 16 vCPUs (AMD EPYC, Intel Xeon).", "r²SCAN optical spectrum in VASP, 4 runs (99 to 101 atoms): 604 to 775 s each on 16 vCPUs (AMD EPYC)."]}